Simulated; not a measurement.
{"property": "capture of carriers at a defect's level", "host": "crystalline InGaZnO₄, with Ga and Zn ordered in rows", "formula": "InGaZnO4", "space_group": "P2/m", "defect": "Sn on a site of In next to a vacancy of In", "symbol": "Sn_In–v_In", "level": "(0/-1)", "lies_on": "site 2 of In's 2 kinds (6 O at a mean 2.19 Å in the crystal) and site 2 of In's 2 kinds (6 O at a mean 2.19 Å in the crystal)", "method": "Every value is calculated by DFT, and not measured, in our plane-wave PAW DFT code. Each is under its method's name: the screened hybrid HSE06; DD-r²SCAN, which is r²SCAN with a share of 1/ε∞ = 0.247 of unscreened exact exchange; the middle-range hybrid HISS; or plain r²SCAN, whose gap is too narrow. The cell has 168 sites, on r²SCAN's lattice, with one mean-value k-point and smooth cutoffs centred on 510 eV (HSE06 and HISS) and 540 eV (DD-r²SCAN and r²SCAN). Each charge's start came from a search of many sites, shapes and spins in r²SCAN and HSE06, on an earlier build. HSE06 relaxed those starts. To find two states that a downhill path joins, one charge's structure is then given the other charge and relaxed. Each method relaxed both states at those spins, and followed each along the line through the minima, with closed shells kept unpolarised. Lower electronic states were searched for at both minima's structures, and not at the other points. The points take a looser SCF tolerance than the default, which moved a test's energy by under 0.2 meV. Where the carrier leaves its orbital on the defect, the difference of the two curves is extended as a straight line. Levels have Kumagai and Oba's correction (Phys. Rev. B 89, 195205), and count from that method's own band edges. The ions beyond the cell are added, as a second vibration that a point charge displaces, to the relaxation energies, Huang–Rhys factors, light, barriers and cross-sections. Cross-sections follow Alkauskas, Yan and Van de Walle (Phys. Rev. B 90, 075202), on each method's anharmonic curves. All take HSE06's electron–phonon coupling with the bands within 26 meV of the edge, uncorrected for the cell's charge, and a point charge's Sommerfeld factor at HSE06's harmonic mean mass. That analysis is by our own code. There is no spin–orbit coupling, dispersion term, vibrational entropy or narrowing of the gap by vibrations.", "lab_check": {"result": "This kind missed most of the marks that were set before it was compared with measurements. Only its levels passed. The figures are HSE06's, mostly for Si, Ge and GaN, and no gate oxide or silicon nitride was checked.", "levels": "Passed in HSE06 and DD-r²SCAN, and missed in the other two. 55 of 57 were found, and missed by 0.13 eV on average (10% of the gap), and by up to 0.67. DD-r²SCAN's missed by 0.13, HISS's by 0.18 and r²SCAN's by 0.28. Differences within a host missed by 0.14 eV, which is 90% of their mean size, though those over 0.2 eV had the right sign in 93% of pairs. The only three in oxides (Ga₂O₃ and ZnO) were all about 0.4 eV too shallow (34 to 71% of their depth). HSE06's gaps of GaN and AlN are 8% too narrow, and the other hybrids' 5 to 16% too wide. Oxides' gaps may be further off.", "relaxation_energies": "Missed. 20 were too large by 0.17 eV on average (53% of the measured mean), as an offset and not a factor, and the other hybrids' were larger still. In GaN about 0.07 eV of that comes from how the measured ones are defined. Changes within a host were good to 28%, and those over 0.1 eV had the right sign in 96% of pairs. Ten phonon energies were 37% too low, largely as they leave out the ions beyond the cell.", "light": "Missed. All 16 energies were too low, by 0.45 eV on average (17%; DD-r²SCAN's missed by 12% and HISS's by 11%) and by up to 1.3 in ZnO, though changes over 0.2 eV within a host all had the right sign. Ten widths in GaN were within 11% on average, but their order was unreliable.", "cross_sections": "Missed badly. 30 of 44 got a value. The 16 that release under three times their relaxation energy were off by a median factor of 10, and by up to 10⁵. The other 14 were off by a median factor of about 6,000, and by up to 10¹⁰ or more, nearly all too low, as were all 7 at attractive centres.", "barriers": "Missed. The cross-sections' own had a value for only 11, which missed by 0.02 eV on average, or as much as their size. Of the 16 classical barriers on the curves, 8 were under 0.1 eV, and the rest were 0.12 to 2.3 eV. So a high barrier or a small cross-section here doesn't show that the real capture is slow."}, "known_error": "A random sample, of 69 levels of 25 defects, was repeated in HSE06 in a cell about twice as large, at one k-point. In gaps over 2 eV the levels moved by 0.3% of the gap on average, the relaxation energies by 1.5% of their mean and the barriers by 5% of theirs. In narrower gaps those were 1.3%, 7% and 27%, the last mostly in a few cases. Cross-sections typically moved under twofold, but at worst by over 10⁵ (in Ge). By the later, fuller set of those repeats, about one in nine distances between the minima, and one in seven Huang–Rhys factors, moved by 10% or more. Searching 26 crossings in all coordinates changed their barriers by about 20% of their mean, and lowered 5 by over 0.1 eV. In a small cell, VASP's HSE06 repeated 172 sums of the two relaxation energies to 0.3% of their mean in the wider gaps, and to 0.5% in the narrower. In one more it ended in another electronic state, and was 55% higher. A barrier that rests on an extended curve is rough. Searching 61 defects again, with three times the random moves, found a lower state at 7 of their 183 stable charges (4%).", "definitions": "Q is the mass-weighted distance along the straight line from the higher charge's minimum (x = 0) to the lower's (x = 1). A charge's relaxation energy is its energy at the other's structure above its own minimum. Its phonon energy is from the cell's curvature along Q about that minimum, and its Huang–Rhys factor counts the phonons in its relaxation. A barrier on the curves is the least classical energy at which the two states meet, with the carrier at its band's edge. Tunnelling or a crossing off the line can make a real activation energy far lower, and a repulsive centre's field adds to it. Marcus's is (released − λ)²/4λ, for the mean relaxation energy λ, where the two are within twofold. A capture is inverted if it releases more than the final charge's relaxation energy. Light's energies are vertical ones, between the level and that band's edge. They're given where they lie in the gap and both charges keep the carrier on the defect, and don't show that it glows. A width is at half height, for a Gaussian. It takes one vibration along the line for all those in the cell, and so is narrower than they would give wherever soft and stiff ones both take part. A cross-section is for direct capture by many phonons alone, into one final structure, and is the coefficient over √(3kT/m), with the density-of-states mass. It leaves out capture through excited or hydrogen-like states, other vibrations, Auger capture and light, so a real one can be far larger. The carrier is taken to be in its band, though many oxides trap holes by themselves. A host's atom between the sites, with an empty site beside it, has sometimes just swung aside by about 1 Å, with its bonds whole. A small v is a vacancy.", "notes_with_values_in_HSE06_unless_they_name_another_method": ["Some of these results are doubtful; see the notes after them."], "band_gap_eV": {"HSE06": 3.02, "DD-r²SCAN": 4.08, "HISS": 4.04, "r²SCAN": 1.79}, "level_above_valence_band_eV": {"HSE06": 1.02, "DD-r²SCAN": 1.7, "HISS": 1.61, "r²SCAN": 0.19}, "distance_between_the_minima_u½Å": {"HSE06": 2.96, "DD-r²SCAN": 3.07, "HISS": 3.16, "r²SCAN": 1.13}, "longest_move_of_an_atom_Å": {"HSE06": 0.19, "DD-r²SCAN": 0.2, "HISS": 0.21, "r²SCAN": 0.05}, "part_of_each_relaxation_energy_from_ions_beyond_the_cell_eV": 0.26, "states": [{"charge": 0, "net_spin_μB": 2, "structure_in_HSE06": "One Sn lies on a 6-fold site of In, with 6 O at 2.04 to 2.15 Å. A 6-fold site of In is empty, 3.24 Å from the Sn.", "relaxation_is_a_rough_one_from_an_extended_curve_in": "HSE06 and r²SCAN", "relaxation_energy_eV": {"HSE06": 1.04, "DD-r²SCAN": 1.18, "HISS": 1.27, "r²SCAN": 0.32}, "phonon_energy_meV": {"HSE06": 27, "DD-r²SCAN": 28, "HISS": 28, "r²SCAN": 21}, "Huang_Rhys_factor": {"HSE06": 32.0, "DD-r²SCAN": 37.0, "HISS": 40.0, "r²SCAN": 6.7}}, {"charge": -1, "net_spin_μB": 1, "structure_in_HSE06": "One Sn lies on a 6-fold site of In, with 6 O at 2.03 to 2.16 Å. A 6-fold site of In is empty, 3.23 Å from the Sn.", "relaxation_energy_eV": {"HSE06": 1.19, "DD-r²SCAN": 1.3, "HISS": 1.38, "r²SCAN": 0.37}, "phonon_energy_meV": {"HSE06": 32, "DD-r²SCAN": 33, "HISS": 33, "r²SCAN": 25}, "Huang_Rhys_factor": {"HSE06": 32.0, "DD-r²SCAN": 36.0, "HISS": 38.0, "r²SCAN": 8.0}}], "electron_capture": {"reaction": "Sn_In–v_In(0) + e⁻ → Sn_In–v_In(-1)", "centre": "neutral", "energy_released_eV": {"HSE06": 2.0, "DD-r²SCAN": 2.38, "HISS": 2.44, "r²SCAN": 1.6}, "barrier_rests_on_an_extended_curve_in": "HSE06, DD-r²SCAN, HISS and r²SCAN", "Marcus's_barrier_eV": {"HSE06": 0.18, "DD-r²SCAN": 0.26, "HISS": 0.23, "r²SCAN": 1.13}, "emitted_light_eV": {"HSE06": 0.81, "DD-r²SCAN": 1.08, "HISS": 1.06, "r²SCAN": 1.23}, "its_width_at_0_K_eV": {"DD-r²SCAN": 0.52, "HISS": 0.53, "r²SCAN": 0.35}, "absorbed_light_that_frees_the_carrier_eV": {"DD-r²SCAN": 3.56, "HISS": 3.71}, "doubts_on_the_cross_section": "The coupling was taken at a minimum beyond the stretch over which the curves follow one orbital, so it may be another orbital's. The coupling is that of one of several orbitals of nearly the same energy, so the carrier's own may differ.", "direct_multiphonon_cross_section_at_300_K_cm²": {"HSE06": 1.9e-17, "DD-r²SCAN": 2e-18, "HISS": 2.6e-18, "r²SCAN": 3.5e-22}, "its_range_among_the_hybrids_in_decades": 1.0, "in_HSE06": {"coupling_eV_per_u½Å": 0.026, "coupling_taken_at": "Sn_In–v_In(0)", "Sommerfeld_factor_at_300_K": 1.0, "coefficient_at_300_K_cm³_per_s": 4.4e-10, "cross_section_cm²": {"150 K": 6.4e-18, "450 K": 3.7e-17}, "its_activation_energy_near_300_K_eV": 0.05}}, "hole_capture": {"reaction": "Sn_In–v_In(-1) + h⁺ → Sn_In–v_In(0)", "centre": "attractive", "energy_released_eV": {"HSE06": 1.02, "DD-r²SCAN": 1.7, "HISS": 1.61, "r²SCAN": 0.19}, "barrier_rests_on_an_extended_curve_in": "HSE06, DD-r²SCAN, HISS and r²SCAN", "barrier_on_the_curves_eV": {"HSE06": 0.0, "DD-r²SCAN": 0.07, "HISS": 0.03, "r²SCAN": 0.01}, "Marcus's_barrier_eV": {"HSE06": 0.0, "DD-r²SCAN": 0.04, "HISS": 0.01, "r²SCAN": 0.02}, "emitted_light_eV": {"DD-r²SCAN": 0.52, "HISS": 0.33}, "absorbed_light_that_frees_the_carrier_eV": {"HSE06": 2.21, "DD-r²SCAN": 3.0, "HISS": 2.99, "r²SCAN": 0.56}, "doubts_on_the_cross_section": "The coupling was taken at a minimum beyond the stretch over which the curves follow one orbital, so it may be another orbital's. A value over 2.1e-14 cm² passes what s-wave scattering allows at 300 K, so it only shows that the capture is very fast.", "direct_multiphonon_cross_section_at_300_K_cm²": {"HSE06": 5.8e-14, "DD-r²SCAN": 9.7e-15, "HISS": 3.2e-14, "r²SCAN": 9.5e-15}, "its_range_among_the_hybrids_in_decades": 0.8, "in_HSE06": {"coupling_eV_per_u½Å": 0.0099, "coupling_taken_at": "Sn_In–v_In(0)", "Sommerfeld_factor_at_300_K": 18.0, "coefficient_at_300_K_cm³_per_s": 4.7e-07, "cross_section_cm²": {"150 K": 1.4e-13, "450 K": 3.4e-14}, "its_activation_energy_near_300_K_eV": -0.03}}, "agreement_between_methods": {"the_level_lies": {"in the gap's lower half": "HSE06, DD-r²SCAN, HISS and r²SCAN"}, "the_lower_barrier_on_the_curves_is": {"the hole's": "HSE06, DD-r²SCAN, HISS and r²SCAN"}, "the_electron's_capture_is": {"inverted": "HSE06, DD-r²SCAN, HISS and r²SCAN"}, "the_hole's_capture_is": {"not inverted": "HSE06 and r²SCAN", "inverted": "DD-r²SCAN and HISS"}, "range_of_λ_among_the_hybrids_as_percent_of_its_mean": 17}, "atoms_in_HSE06": {"orbital_that_takes_the_carrier": "By Löwdin's projections at x = 0.5 and one k-point, which can make like atoms differ, it has 81% on O7 (mostly p), and 2% on the half of the atoms that is furthest from the defect.", "bonds_and_near_distances_that_change_most_Å_from_0_to_-1": ["Zn1–O13 2.207 → 2.414", "In2–O7 2.235 → 2.059", "In1–O7 2.211 → 2.043", "Zn1–O7 2.027 → 1.889", "O9–O2 3.689 → 3.775", "Ga2–O11 2.183 → 2.106", "O9–O1 4.826 → 4.897", "O10–O7 3.634 → 3.703", "O12–Ga1 2.148 → 2.086"], "shortest_distances_between_a_vacancy's_neighbours_Å": ["O–O 3.05 → 3.08 (2.95 in the perfect crystal)", "O–O 3.10 → 3.11 (2.86 in the perfect crystal)", "O–O 3.10 → 3.13 (2.86 in the perfect crystal)", "O–O 3.14 → 3.14 (2.86 in the perfect crystal)", "O–O 3.14 → 3.16 (2.86 in the perfect crystal)", "O–O 3.20 → 3.25 (2.95 in the perfect crystal)"], "columns": "atom | place at x = 0, in Å from the defect's middle | move to x = 1, in Å | moments at x = 0 and 1, in μB | Bader charges likewise", "nearest_atoms": ["Sn1 | 0.81 -1.40 0.00 | 0.00 0.01 0.00 | 0.00 0.00 | 2.56 2.56", "O1 | -0.74 -0.72 1.15 | -0.01 -0.01 0.00 | 0.01 0.01 | -1.31 -1.31", "O2 | 1.00 0.28 -1.16 | 0.02 -0.02 -0.02 | 0.01 0.00 | -1.31 -1.32", "O3 | 2.41 -0.54 1.00 | -0.01 -0.02 0.02 | 0.00 0.00 | -1.31 -1.32", "O4 | -0.73 -2.36 -1.01 | 0.00 0.01 0.00 | 0.00 0.00 | -1.32 -1.32", "O5 | 2.40 -2.37 -1.09 | 0.00 -0.01 0.00 | 0.00 0.00 | -1.34 -1.34", "O6 | 0.85 -3.26 1.09 | -0.01 0.00 -0.01 | 0.00 0.00 | -1.34 -1.34", "O7 | 0.99 2.43 1.13 | 0.04 0.03 -0.05 | 0.88 0.00 | -0.73 -1.29", "O8 | -2.60 0.37 -1.13 | 0.00 0.01 0.00 | 0.88 0.88 | -0.73 -0.73", "O9 | -0.79 3.50 -1.18 | -0.01 0.05 -0.03 | 0.01 0.00 | -1.31 -1.32", "O10 | -2.65 2.42 1.19 | -0.02 0.00 0.01 | 0.01 0.01 | -1.31 -1.31", "In1 | 2.49 1.37 -0.10 | -0.07 0.06 0.09 | 0.01 0.00 | 1.99 1.98", "In2 | 0.81 4.30 -0.09 | 0.00 -0.10 0.09 | 0.01 0.00 | 1.98 1.98", "Zn1 | 0.81 2.34 3.15 | 0.03 0.02 -0.19 | 0.02 0.00 | 1.37 1.35", "O11 | 2.55 1.45 3.39 | 0.02 -0.01 0.04 | 0.01 0.00 | -1.33 -1.34", "O12 | 0.91 4.30 3.41 | 0.00 0.02 0.04 | 0.01 0.00 | -1.33 -1.34", "O13 | 0.92 2.40 5.35 | 0.01 0.01 0.02 | 0.00 0.00 | -1.34 -1.34", "Ga1 | 0.90 4.30 5.56 | 0.00 -0.01 -0.03 | 0.00 0.00 | 1.99 1.99", "Ga2 | 2.55 1.43 5.58 | 0.00 0.01 -0.04 | 0.00 0.00 | 1.99 1.99"]}, "curves_in_HSE06": {"columns": "x | Q in u½Å | the cell's energy in eV above its own minimum, of Sn_In–v_In(0) | of Sn_In–v_In(-1). Brackets mark a point that the curve leaves out, as one charge's electrons are changing their state there or before it, and a dash one that wasn't obtained.", "points": ["-1.88 | -5.58 | 2.611 | –", "-1.38 | -4.08 | 1.399 | –", "-0.89 | -2.64 | 0.593 | –", "-0.42 | -1.25 | 0.136 | (1.112)", "0.00 | 0.00 | 0.000 | (0.929)", "0.25 | 0.74 | 0.049 | 0.559", "0.50 | 1.48 | 0.195 | 0.257", "0.75 | 2.22 | 0.435 | 0.067", "1.00 | 2.96 | (0.714) | 0.000", "1.37 | 4.05 | (1.029) | 0.156", "1.71 | 5.07 | – | 0.621", "2.05 | 6.06 | – | 1.423", "2.38 | 7.05 | – | 2.627"]}, "host_crystal": {"primitive_cell_Å": ["6.6346 0.0248 0.0275", "-1.6479 2.8543 0.0000", "1.6985 0.9806 8.6074"], "supercell_matrix": [[-2, -3, 1], [0, 3, -1], [-1, -3, -1]], "nearest_image_Å": 13.2, "means_over_directions_in_r²SCAN": {"optical_permittivity": 4.05, "static_permittivity": 11.9, "mean_longitudinal_optical_phonon_meV": 70}, "masses_of_one_band_and_valley_in_HSE06": {"electron": {"density_of_states": 0.25, "harmonic_mean": 0.25}, "hole": {"density_of_states": 2.1, "harmonic_mean": 1.7}}}, "notes_on_the_results": {"notes_with_values_in_HSE06_unless_they_name_another_method": ["Sn_In–v_In(0) is never the lowest charge (a negative U), by at least 0.22 eV: +1 and -1 are equal at 1.02 eV from the valence band's edge, though their lowest states and its own aren't all on one kind of site.", "This Sn_In–v_In(-1) lies 0.22 eV above the lowest that was found at that charge, which lies on site 1 of In's 2 kinds (6 O at a mean 2.19 Å in the crystal) and site 2 of In's 2 kinds (6 O at a mean 2.19 Å in the crystal). The level between the two charges' lowest states, which needs a change of site, is at 0.80 eV from the valence band's edge.", "In HSE06 the carrier changes its orbital on the defect between the minima. The curves keep to one orbital, so barriers beyond that change are less sure."]}, "run_times": ["HSE06 relaxation and search for lower electronic states in our DFT code, 4 runs (167 atoms): 34 to 57 s each on one H100.", "HSE06 in our DFT code: both charges' relaxations, the points of both curves, and the searches for lower electronic states (167 atoms): 284 s on one H100.", "HSE06 relaxation of the perfect supercell, and band edges in the primitive cell, in our DFT code (168 atoms): 20 s on one H200.", "HSE06 electron–phonon couplings with the band edges in our DFT code (167 atoms): 224 s on one H100.", "DD-r²SCAN in our DFT code: both charges' relaxations, the points of both curves, and the searches for lower electronic states (167 atoms): 361 s on one H100.", "DD-r²SCAN relaxation of the perfect supercell, and band edges in the primitive cell, in our DFT code (168 atoms): 27 s on one H200.", "HISS in our DFT code: both charges' relaxations, the points of both curves, and the searches for lower electronic states (167 atoms): 357 s on one H100.", "HISS relaxation of the perfect supercell, and band edges in the primitive cell, in our DFT code (168 atoms): 41 s on one H200.", "r²SCAN in our DFT code: both charges' relaxations, the points of both curves, and the searches for lower electronic states (167 atoms): 1,752 s on 32 vCPUs (AMD EPYC 9755).", "r²SCAN relaxation of the perfect supercell, and band edges in the primitive cell, in our DFT code (168 atoms): 18 s on 32 vCPUs (AMD EPYC)."]}